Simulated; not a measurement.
{"formula": "Sc6GaAs2S3", "space_group": "C2/m", "property": "optical response and colour of a metal", "method": {"name": "r²SCAN", "program": "dft", "known_error": "In our tests on 21 metals, its reflectance near 633 nm missed the measured one by 4 percentage points in the median, but by 19 to 28 in copper, TiN and AuAl₂, and in an earlier test by 38 in VN."}, "notes": ["The spectrum is that of independent particles, without local fields or spin–orbit coupling. The free electrons' damping isn't calculated, but taken as 0.1 eV. The transitions between bands are smeared by 0.1 eV, and their lifetimes, which would smooth peaks and dips, are left out.", "A reflectance is a flat surface's at normal incidence, and the colour is that of its mirror reflection in daylight. They and ε are means over polarisations. The film is free-standing and has that mean ε, and the sunlight is AM1.5G. The sphere is far smaller than the wavelength, and a value for a range is a mean over photon energy.", "The lowest plasmon is taken as the first energy at which ε₁ rises through zero with an ε₂ under 2, or under 5 if that zero is sharp. The strongest peak of energy loss can lie far higher. Over 8 eV ε₁ often grazes zero, so the plasmon can be many eV wide, and another zero could have counted. Its energy hasn't been tested against measurement."], "structure": {"cell": {"a": 16.587, "b": 3.739, "c": 7.666, "beta": 103.7}, "sites": [["Sc", "4i", 0.1659, 0, 0.0809], ["Sc", "4i", 0.1681, 0, 0.5828], ["Sc", "4i", 0.4984, 0, 0.2546], ["Ga", "2a", 0, 0, 0], ["As", "4i", 0.3339, 0, 0.667], ["S", "2c", 0, 0, 0.5], ["S", "4i", 0.3314, 0, 0.1683]], "relaxed_in": "r²SCAN", "starting_structure": "a calculated one from the Alexandria database"}, "values": {"unscreened_plasma_energy_of_free_electrons_eV": 3.29, "least_unscreened_plasma_energy_over_polarisations_eV": 3.15, "polarisation_of_plasmon_and_onset": "none, as they are those of the mean ε", "lowest_plasmon_eV": 18.03, "interband_onset_eV": null, "reflectance_percent": {"450 nm": 33, "550 nm": 38, "633 nm": 40, "650 nm": 39}, "permittivity_at_633_nm": {"ε1": 2.9, "ε2": 11}, "interband_ε2": {"0.5 eV": 27, "0.75 eV": 17, "1 eV": 16, "1.25 eV": 14, "1.5 eV": 12, "2 eV": 11, "3 eV": 7.8, "5 eV": 7.3}, "colour_CIELAB": {"L*": 68, "a*": 0, "b*": 7, "C*": 7}, "sunlight_absorbed_by_an_opaque_piece_percent": 56, "daylight_through_a_10_nm_film_percent": 41, "width_of_hyperbolic_range_eV": 0.0, "absorption_of_a_small_sphere_in_water_um2_per_um3": {"400 to 700 nm": 19, "700 to 1350 nm": 9.4}, "mean_interband_ε2_from_800_to_2500_nm": 16}, "ground_state": {"method": "r²SCAN", "program": "dft", "energy_above_hull_meV_per_atom": 43, "magnetic_order": "none"}, "notes_on_the_results": {"notes": ["The free electrons' plasma energy is 3.29 eV (3.4 at 46° from c, 3.3 along b and 3.2 at 32° from a). The mean ε₁ first rises through zero at 1.09 eV, but with an ε₂ of 16 that is too damped to count as a plasmon. The lowest zero that is sharp, or has little loss, is the plasmon at 18.03 eV.", "The mean ε₂ of the transitions between bands is already over 1 at 0.3 eV, the lowest energy that is looked at, so no onset is given. A clear window, in which it stays under 1 just above the plasmon, is looked for only where the plasmon lies under 5 eV.", "At 633 nm, depending on the polarisation, the reflectance runs from 36 to 45%, a contrast of 9 points.", "The absorption of a small sphere of it in water has no strong, clear peak between 0.5 and 5 eV, but rises to 44 μm² per μm³ by 5 eV. The sphere's plasmon needs ε₁ near −3.5 and a small ε₂.", "From 6.31 eV to 7.16 eV, ε₁ is negative for one polarisation and positive for another, and that is the widest of several such stretches. But to count as hyperbolic it has to be larger in size than ε₂ in both, and no such range is 0.05 eV wide. Within that stretch it comes nearest at 6.51 eV, where ε is −0.50 + 6.2i along b and 0.59 + 6.8i at 7° from a."]}, "run_times": {"this_property": ["r²SCAN single point with independent-particle optics (12 atoms, 288 k-points, 144-point k-mesh for the optics, 162 bands, k·p interpolation between the k-points): 70 s on 16 vCPUs (AMD EPYC)."]}}